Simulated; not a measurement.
{"material": "amorphous Ti₅₃Zr₄₇", "nominal_atomic_percent": {"Ti": 53.0, "Zr": 47.0}, "how_its_cells_were_made": "The learned potential PET-MAD-S 1.6 cooled 6 melts of about 100 atoms (starting temperature 1600 to 1800 K) at 14 to 130 K/ps, with its pressure corrected to DFT's, to 45% of their starting temperature, and then to 300 K in a few ps. VASP, in r²SCAN at one k-point, without spin, then relaxed each glass's atoms and volume at 0 K. So fast a quench leaves more disorder than a real glass has, and the composition may really crystallise or unmix.", "cell": "Number 2 of 6. One cell's values scatter about the glass's.", "atoms_in_the_cell": {"Ti": 53, "Zr": 47}, "structure": {"method": "A learned potential's quench, relaxed in r²SCAN by VASP.", "cubic_cell_side_angstrom": 12.632, "positions_angstrom": {"Ti": [[3.37, 8.7, 11.92], [9.49, 4.73, 2.85], [8.27, 10.87, 7.7], [5.62, 1.66, 1.01], [1.49, 5.7, 8.48], [11.05, 10.31, 3.43], [6.77, 4.75, 10.17], [11.37, 9.1, 6.01], [9.85, 1.5, 11.93], [5.21, 6.34, 3.43], [6.91, 1.75, 10.96], [5.88, 9.3, 8.58], [10.04, 5.94, 9.69], [10.38, 12.28, 1.55], [1.96, 9.96, 2.25], [0.83, 1.18, 5.31], [11.83, 7.2, 7.91], [8.64, 0.33, 9.51], [3.91, 8.04, 1.65], [5.75, 4.41, 5.88], [12.54, 0.5, 12.3], [7.69, 5.95, 4.8], [12.61, 5.62, 10.87], [0.22, 10.95, 10.58], [11.88, 2.93, 10.52], [2.76, 5.82, 11.09], [10.71, 7.12, 1.56], [1.3, 2.82, 3.16], [11.31, 0.44, 9.66], [2.15, 11.18, 12.43], [7.8, 6.73, 1.87], [11.48, 3.24, 4.82], [2.63, 2.79, 6.87], [4.23, 1.81, 8.95], [5.26, 7.26, 10.32], [8.78, 10.32, 5.18], [7.89, 0.31, 5.78], [3.45, 7.75, 8.34], [8.18, 6.47, 11.86], [0.34, 1.56, 7.88], [6.21, 6.51, 7.98], [1.96, 3.39, 9.79], [2.63, 0.04, 7.31], [1.39, 7.82, 6.24], [8.17, 11.69, 3.12], [3.76, 6.35, 5.94], [9.28, 7.95, 3.8], [8.05, 7.99, 9.67], [6.04, 11.18, 5.35], [7.31, 10.7, 10.32], [2.48, 6.11, 3.41], [9.14, 3.2, 10.0], [5.96, 0.67, 3.49]], "Zr": [[4.18, 4.7, 8.44], [3.42, 10.47, 9.68], [1.0, 8.19, 10.23], [6.39, 3.77, 3.02], [1.09, 4.87, 5.6], [4.39, 3.17, 11.46], [3.72, 10.11, 6.73], [9.04, 9.43, 1.27], [5.8, 12.22, 8.36], [10.57, 8.0, 11.49], [10.6, 9.72, 9.02], [3.53, 4.29, 1.45], [0.99, 10.76, 5.04], [3.24, 12.51, 4.2], [6.4, 9.01, 12.41], [10.85, 6.06, 5.26], [6.18, 8.26, 5.85], [0.88, 10.27, 7.95], [8.73, 5.02, 7.47], [1.93, 0.62, 10.35], [4.86, 12.32, 11.46], [11.73, 4.2, 7.79], [9.96, 11.17, 11.46], [12.19, 9.83, 0.76], [5.44, 6.11, 0.15], [11.16, 11.84, 6.91], [8.46, 1.82, 2.16], [10.49, 4.67, 12.55], [3.58, 8.87, 4.2], [7.49, 12.13, 0.33], [8.51, 3.07, 5.09], [5.14, 1.44, 6.06], [0.19, 7.94, 3.52], [2.86, 1.08, 1.08], [9.97, 1.82, 7.31], [4.68, 11.09, 1.64], [11.35, 2.37, 1.84], [8.96, 8.0, 6.96], [10.5, 0.46, 4.32], [6.53, 9.12, 3.02], [12.48, 5.04, 2.56], [6.96, 2.72, 8.12], [1.0, 3.52, 0.05], [7.5, 3.86, 0.17], [1.1, 7.08, 0.63], [3.73, 3.26, 4.11], [0.46, 12.48, 2.53]]}}, "density": {"method": "The volume that VASP's r²SCAN gave after the learned potential's quench.", "known_error": "Against 31 measured amorphous metals it was 3% high on average, and its root-mean-square error in a change was 9%.", "g_per_cm3": 5.62}, "resistivity": {"method": "Calculated by the Kubo–Greenwood formula, in r²SCAN without spin, by our plane-wave PAW DFT code, at 500 eV on a shifted 3×3×3 mesh. The formula's delta function is broadened to a half-width of 0.1 eV at 1/e of its height. The conductivity is averaged over the axes. The structure is VASP's relaxed one, with no thermal motion, so the temperature enters only by the Fermi function. Spin–orbit coupling, localisation beyond the cell, and a real sample's impurities, voids and surfaces are left out.", "known_error": "It narrowly missed our bar on 93 measured amorphous metals with under 40% of Mn, Fe and Co. It was about 10% low on average, and the root-mean-square error of the logarithm was 26% (32% among films), against 53% for one constant. By a split made afterwards, the 71 that are based on transition metals give 21% against 28%, with 83% of clearly different pairs in the right order, where our bar is 85%. All ten that measure over 300 µΩ cm came out at 0.4 to 0.7 of that. Only one of the 93 held nitrogen, and none was a boride or phosphide of an early transition metal.", "cautions": ["Some of these results are doubtful; see the notes after them."], "at_300_k_microohm_cm": 163.0, "at_other_broadenings_microohm_cm": {"0.05 eV": 168.0, "0.2 eV": 157.0, "0.4 eV": 148.0}, "notes_on_the_results": {"cautions": ["In this cell, Bragg reflections are stronger than in most of our glasses, and such partial order can lower the resistivity.", "In this cell, the program found no broadening at which the conductivity is level at 300 K.", "Among the checked alloys that were calculated at 100 to 200 µΩ cm, one constant did as well as this method (22%), so a small difference from another such alloy may not be real."]}}, "density_of_states": {"method": "Our sums over the same levels, in r²SCAN without spin, by our plane-wave PAW DFT code, each broadened by exp(−x²/s²) with s = 0.15 eV, and counting both spins.", "known_error": "It wasn't checked against measurements. A measured Sommerfeld coefficient is larger than the bare one, by the electrons' coupling to vibrations and spins.", "at_the_fermi_level_per_ev_and_atom": 1.2}, "run_times": ["r²SCAN ground state and Kubo–Greenwood sums in our DFT code (100 atoms): 424 s on 16 vCPUs (AMD EPYC)."]}